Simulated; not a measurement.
{"formula": "Sr6CaZr(BO3)6", "space_group": "R-3", "property": "surface energy and band edges", "of": {"face": "(1 1 -2 0)", "termination": "O, with half a plane of Sr at 0.12 Å and Sr at 0.79 Å beneath it as cut"}, "method": {"name": "r²SCAN on a slab, with HSE06 for the band edges that are marked so", "program": "dft", "known_error": "In our tests on ten faces, ionisation energies were on average 0.4 eV off in HSE06 and 0.8 in r²SCAN, and up to 1.1 and 1.7 too low (MgO), and seven faces' affinities 0.3 and 0.4 eV off on average, and up to 0.9 and 1.2; the surface energy is untested."}, "notes": ["The band edges are the crystal's own, and leave out the face's states in the gap.", "The cut isn't flat, but goes round some atoms.", "The cut breaks 27.1 Sr–O (2.48 to 2.93 Å) bonds per nm², for the two new faces together.", "The slab is bare and stoichiometric. A learned potential (PET-OMat) chose its cut and starting positions, from which r²SCAN relaxed it, with its middle held. A reconstruction may have been missed.", "The remaining notes are on the crystal's structure and ground state.", "The gap in r²SCAN is typically 20 to 30% too narrow, by our tests."], "caution": "Some of these results are doubtful; see the notes after them.", "structure": {"cell": {"a": 12.298, "c": 9.349}, "sites": [["Sr", "18f", 0.0365, 0.4664, 0.3133], ["Ca", "3a", 0, 0, 0], ["Zr", "3b", 0, 0, 0.5], ["B", "18f", 0.0598, 0.1968, 0.2371], ["O", "18f", 0.006, 0.264, 0.1906], ["O", "18f", 0.0353, 0.8673, 0.1531], ["O", "18f", 0.0449, 0.1601, 0.3819]], "relaxed_in": "r²SCAN", "starting_structure": "a calculated one from the Materials Cloud three-dimensional crystals database, as copied in the data set Massive Atomic Diversity", "slab": {"atoms": 96, "thickness_A": 18.4, "surface_cell": {"a": 7.75, "b": 9.35, "gamma": 66.3}}}, "values": {"surface_energy_J_per_m2": 0.92, "ionisation_energy_eV": 4.42, "electron_affinity_eV": -0.44, "ionisation_energy_hse06_eV": 5.25, "electron_affinity_hse06_eV": -0.84, "filled_surface_states_above_valence_top_eV": 0.42, "tensile_surface_stress_averaged_over_directions_N_per_m": 0.4, "outer_atoms_move_out_from_slab_middle_A": {"O": -0.05}}, "ground_state": {"method": "r²SCAN", "program": "dft", "energy_above_hull_meV_per_atom": 0, "magnetic_order": "none"}, "notes_on_the_results": {"notes": ["Relaxing moves Sr atoms by up to 1.3 Å, so the values are of a face that has rearranged, and may no longer end as it was cut.", "The slab's lowest empty level lies 1.0 eV below the crystal's conduction band. It isn't counted as a state of the face, since it is bound by under 0.7 eV, if at all, and so probably spreads into the vacuum.", "The surface stress isn't converged with thickness: a thinner slab gives 0.1 N/m."]}, "run_times": {"this_property": ["The learned potential PET-OMat, first guess at the structure, which DFT may not use (32 atoms): 16 s on 4 vCPUs (AMD EPYC).", "The learned potential PET-OMat, screening and relaxations of candidate slabs, 4 runs: from 7.3 min (at most 128 atoms, 1 face) to 20 min (at most 128 atoms, 12 faces) on 16 vCPUs (AMD EPYC), summing to 46 min.", "r²SCAN relaxation in a fixed cell, 6 runs (cell with vacuum): from 47 s (64 atoms, 6 k-points, 11 steps) to 3.7 min (192 atoms, 4 k-points, 7 steps) on 16 vCPUs (AMD EPYC), summing to 11 min.", "r²SCAN single point, 9 runs (cell with vacuum): from 20 s (64 atoms, 4 k-points) to 1.9 min (192 atoms, 6 k-points) on 16 vCPUs (AMD EPYC), summing to 8.0 min.", "r²SCAN single point, 3 runs (32 atoms): from 15 s (36 k-points) to 32 s (48 k-points) on 4 vCPUs (AMD EPYC), summing to 64 s.", "r²SCAN single point with band energies, 2 runs (cell with vacuum): 91 s (96 atoms, 9 k-points, bands at 17 k-points) and 4.4 min (192 atoms, 6 k-points, bands at 14 k-points) on 16 vCPUs (AMD EPYC).", "r²SCAN single point with band energies (32 atoms, 3×3×3 k-mesh, bands at 1 k-point): 8 s on 4 vCPUs (AMD EPYC).", "HSE06 single point with band energies (32 atoms, 3×3×3 k-mesh, bands at 1 k-point): 37 s on 16 vCPUs (AMD EPYC).", "HSE06 single point, 3 runs (cell with vacuum): from 65 s (64 atoms, 4 k-points) to 2.5 min (128 atoms, 2 k-points) on 16 vCPUs (AMD EPYC), summing to 4.9 min.", "r²SCAN single point with band energies (96 atoms, 9 k-points, bands at 20 k-points, cell with vacuum): 1.8 min on 16 vCPUs (AMD EPYC).", "r²SCAN single point (64 atoms, 4 k-points, cell with vacuum): 18 s on 16 vCPUs (AMD EPYC).", "Together these used 21 vCPU-hours.", "These runs were for 3 cuts of its faces together."]}}